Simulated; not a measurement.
{"formula": "Zr2BBi", "space_group": "P6_3/mmc", "property": "electric field gradients and quadrupole couplings", "method": {"name": "r²SCAN", "program": "dft", "known_error": "In our tests on 74 crystals, 83 quadrupole couplings of various elements lay typically 10% from the measured ones, and within 25% four times in five, though small ones can be far off."}, "notes": ["The gradients are for atoms at rest. Vzz is the tensor's principal value of largest size. A coupling is the size of eQVzz/h, for the isotope's tabulated quadrupole moment Q (Stone, IAEA, INDC(NDS)-0833, 2021, and for Bi arXiv:2503.19488). The gradients are calculated with harder PAW data than usual, which can change the gradients at elements other than Bi by about a tenth.", "Spin–orbit coupling is left out, which can move the gradients at and beside Bi. In our tests it moved some heavy elements' by next to nothing, and Bi's in Bi₂Se₃ by over half."], "caution": "Some of these results are doubtful; see the notes after them.", "structure": {"cell": {"a": 3.559, "c": 14.522}, "sites": [["Zr", "4f", "1/3", "2/3", 0.5872], ["B", "2a", 0, 0, 0], ["Bi", "2c", "1/3", "2/3", 0.25]], "relaxed_in": "r²SCAN", "starting_structure": "a calculated one from the Open Quantum Materials Database"}, "values": {"sites": {"Zr": {"Vzz_1e21_V_per_m2": 2.37, "asymmetry": 0.0, "isotope": "91Zr", "quadrupole_coupling_size_MHz": 10.1, "highest_NQR_line_MHz": 3.03}, "B": {"Vzz_1e21_V_per_m2": 0.01}, "Bi": {"Vzz_1e21_V_per_m2": -68.2, "asymmetry": 0.0, "Vzz_axis": "along c", "isotope": "209Bi", "quadrupole_coupling_size_MHz": 696, "highest_NQR_line_MHz": 116}}}, "ground_state": {"method": "r²SCAN", "program": "dft", "energy_above_hull_meV_per_atom": 73, "magnetic_order": "none"}, "notes_on_the_results": {"notes": ["By Löwdin's projections, Bi's p orbital along the axis of Vzz holds 1.35 electrons, and the two across it 1.08 each on average. These counts move charge from anions to cations, so they compare only between sites with like neighbours, and to about 0.03 electron. In our tests such counts followed large changes of a gradient, but not always those of about 10%.", "At Zr and B, a coarser mesh of k-points may change the gradient by up to a quarter, or by 0.04 × 10²¹ V/m² where it is small.", "At B the asymmetry comes out as 0.00, and 11B's coupling and highest NQR line as 0.008 and 0.004 MHz. Only Vzz is given as a value, and it shows only that the gradient is near zero, since in a metal so small a one may be mostly the k-mesh's noise."]}, "run_times": {"this_property": ["r²SCAN single point with electric field gradients (8 atoms, 3,174 k-points, 800 eV cutoff): 19 s on 16 vCPUs (AMD EPYC).", "r²SCAN single point with electric field gradients (8 atoms, 1,620 k-points, 800 eV cutoff): 42 s on 4 vCPUs (AMD EPYC).", "r²SCAN single point (8 atoms, 784 k-points): 15 s on 4 vCPUs (AMD EPYC).", "Together these used 8.9 vCPU-minutes."]}}